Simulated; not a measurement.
{"material": "amorphous SiO₂/largely crystalline HfO₂ with an oxide layer of 75% Dy and 25% B", "family": "dipole layers between amorphous silica and largely crystalline hafnia", "design": {"dopant": "Dy", "codopant": "B", "share": 25}, "added_cations_1e14_per_cm2": {"B": 1.81, "Dy": 5.44}, "method": "Learned potentials made this structure. NEP89 quenched the two films, and PET-MAD relaxed them, and then, with every mass set to 25 u, melted the middle of the stack at 5000 K, held it at 3200 K for 4.5 ps, cooled it to 1400 K in 9 ps and then to 100 K, and relaxed it. r²SCAN in our DFT code at 500 eV (PAW, Γ point, dipole correction) then relaxed it for up to 12 steps, towards 0.12 eV/Å. Atoms tagged 0 stayed where the potentials put them, and those tagged 2 moved as one body. The undoped stacks' and crystalline oxides' values were calculated beforehand in our DFT code, with the same PAW files. A threshold shift is the vacuum step of a blank, which is the same stack with a layer of HfO₂, less this stack's. The learned potential is poor for open 4f shells, so it melted Y in place of Dy, and only the DFT relaxation tells the two apart. There Dy is trivalent, with its 4f electrons held in the core, so their levels are left out of the gap.", "check_against_measurements": "This method missed its check: for six elements, differences between mean shifts were 0.32 V off, where 0.25 was allowed and predicting no change gives 0.44. That supports a large change's direction, and not its size. The other quantities are unchecked. No measured shift was compared for B. Measured with Dy alone, in other stacks: about −0.25 V from a 1 nm cap, of which an unknown share reached the interface (Van Elshocht et al., Journal of Vacuum Science and Technology B 27, 209, 2009).", "limits": "There is no silicon channel, gate metal or fixed charge, and the layer was put at the interface by hand. The potentials have no explicit long-range electrostatics. PET-MAD's energies favour large dipoles more than r²SCAN's do, so it probably exaggerates differences between layers. The slab's free faces can set its gap. The melt's height is fixed by an assumed volume for each oxide, which the added thickness mostly repeats.", "note": "This is one small glass. Its step scatters from glass to glass by 0.6 to 1.2 V, depending on the layer, so only the mean of many is a prediction. A state's shares are as our DFT code divides it among the atoms, and another division would give other shares.", "caution": "Some of these results are doubtful; see the notes after them.", "zero_of_the_shifts": "The blank only adds HfO₂ to HfO₂, which should shift nothing, yet its vacuum step lies 0.26 ± 0.05 V from that of the stack with no layer, for an unknown cause. So the zero of these shifts is unsure by about that much, and those from the blank were mostly more negative than the measured ones. This layer's mean shift is negative from the blank and positive from the stack with no layer, so the calculation doesn't show which way it moves a threshold.", "threshold_shift_of_all_cells_V": {"mean": -0.259, "standard_error": 0.069, "cells": 128, "mean_from_the_stack_with_no_layer": 0.006}, "r2SCAN": {"vacuum_step_hafnia_less_silica_eV": -1.326, "slab_gap_eV": 3.912, "highest_filled_state_shares": {"O": 0.95, "Si": 0.03, "Hf": 0.0, "Dy": 0.01, "B": 0.0}, "lowest_empty_state_shares": {"O": 0.41, "Si": 0.0, "Hf": 0.59, "Dy": 0.0, "B": 0.0}, "threshold_shift_V": -0.58, "largest_force_left_eV_per_angstrom": 0.08, "dopants": {"B": {"effective_coordination_number": 2.94, "oxygen_bond_angstrom": 1.368, "share_of_its_oxygens_on_Si": 0.33, "share_of_its_oxygens_on_Hf": 0.33}, "Dy": {"effective_coordination_number": 5.62, "oxygen_bond_angstrom": 2.286, "share_of_its_oxygens_on_Si": 0.52, "share_of_its_oxygens_on_Hf": 0.56}}, "Si_O_Si_bridges": 41, "oxygens_on_one_Si": 14, "O_O_bonds": 0}, "structure_from_the_learned_potentials": {"cell_angstrom": [10.5, 10.5, 29.0], "elements": "O O O O O Si O Si O O O O Si O Si O Si O Si O O O O Si O Si Si Si O Si O O O Si O Si Si O Si Si O O Si O O Si O Si O O O O O O O Si Si O O O O Si O O O O O O Si O O Si O Hf O O O O Hf Hf O O Hf O O Hf O O Hf O Hf O O O O O Hf O Hf O O O O O O O Hf O O O Hf Hf Hf O O Hf O Hf Hf O O O Hf Hf Hf O O O O O O Hf Hf Hf O O Hf O O O O O O Hf Dy Dy O Dy B Dy B O O O O O O O O Dy O O O Dy", "tags": "00010111010101100110000000010110111000000010110111001100010111111011110112222121121122112121222212112222122121122112121222111122211211121111121211111111111111111111", "positions_angstrom": [[1.98, 3.914, 7.823], [7.871, 2.614, 7.941], [5.545, 5.747, 6.445], [5.503, 8.306, 10.367], [4.013, 0.08, 5.865], [1.706, 1.691, 12.046], [4.041, 4.707, 10.867], [3.106, 4.457, 12.21], [9.98, 6.447, 5.063], [5.559, 2.161, 12.895], [4.756, 4.007, 8.212], [7.218, 1.037, 11.398], [0.583, 4.335, 8.552], [7.368, 9.772, 9.343], [4.268, 9.188, 10.984], [0.914, 9.46, 8.802], [7.845, 2.907, 6.326], [2.424, 5.93, 12.452], [2.116, 10.392, 9.397], [8.814, 4.104, 5.805], [8.344, 1.584, 5.49], [6.611, 7.559, 8.122], [1.002, 4.284, 5.409], [5.262, 9.753, 6.481], [1.362, 9.98, 6.289], [8.335, 0.04, 6.013], [10.143, 5.045, 5.904], [6.83, 10.26, 14.798], [5.351, 8.254, 5.857], [7.602, 5.057, 10.759], [2.106, 3.253, 11.77], [2.798, 0.661, 8.116], [9.788, 4.566, 12.225], [8.148, 0.021, 10.523], [0.195, 1.644, 12.6], [9.176, 7.733, 5.702], [5.084, 4.227, 6.643], [10.095, 8.07, 6.998], [2.203, 3.553, 6.235], [0.196, 9.522, 7.354], [6.27, 3.27, 6.075], [4.989, 9.603, 8.068], [5.643, 1.531, 11.462], [9.394, 0.018, 7.268], [9.145, 1.093, 9.862], [5.073, 4.087, 9.788], [2.123, 1.965, 5.93], [1.249, 6.778, 13.145], [8.135, 10.369, 13.733], [6.354, 5.092, 9.763], [6.756, 10.362, 6.352], [8.835, 9.25, 5.084], [3.954, 8.42, 12.326], [4.778, 0.213, 11.14], [10.26, 2.956, 8.725], [2.582, 0.539, 6.517], [6.294, 7.138, 6.575], [3.034, 9.205, 9.983], [7.734, 7.048, 5.894], [6.512, 1.284, 15.294], [8.204, 3.45, 10.486], [10.213, 5.636, 11.072], [8.832, 5.99, 10.257], [8.857, 9.57, 11.596], [1.754, 0.918, 10.579], [10.331, 5.324, 7.506], [5.422, 2.571, 10.242], [0.772, 5.106, 9.959], [8.813, 2.542, 9.236], [1.481, 8.198, 13.959], [3.7, 4.014, 5.827], [6.124, 8.819, 8.967], [1.916, 10.432, 19.801], [1.788, 7.355, 22.409], [5.286, 0.672, 23.937], [0.038, 0.986, 22.111], [5.285, 3.479, 23.875], [1.825, 2.489, 20.312], [8.789, 2.105, 22.404], [7.115, 8.371, 19.678], [7.996, 8.026, 13.175], [1.786, 0.672, 23.932], [3.83, 9.904, 20.145], [0.81, 7.203, 18.019], [5.289, 8.732, 23.883], [5.289, 7.356, 22.414], [7.01, 10.286, 19.066], [6.571, 6.818, 18.498], [3.539, 10.021, 23.508], [1.851, 7.464, 20.244], [0.04, 10.023, 23.507], [4.662, 6.654, 16.954], [3.537, 0.987, 22.117], [8.788, 5.92, 23.934], [5.283, 5.919, 23.937], [7.042, 8.764, 21.932], [2.184, 0.24, 17.426], [0.038, 6.239, 22.115], [7.479, 7.235, 16.653], [3.572, 5.042, 18.844], [1.786, 5.919, 23.93], [3.537, 6.239, 22.114], [1.784, 3.479, 23.87], [7.037, 6.24, 22.122], [9.847, 10.033, 19.469], [3.531, 3.509, 21.92], [0.035, 4.768, 23.499], [5.588, 9.58, 14.051], [0.037, 8.759, 21.929], [7.853, 1.916, 17.627], [0.258, 1.313, 19.773], [3.534, 4.769, 23.501], [5.286, 2.105, 22.408], [8.824, 1.986, 20.243], [4.123, 7.437, 14.729], [7.039, 10.022, 23.513], [4.984, 1.3, 20.236], [1.786, 2.104, 22.401], [5.594, 5.024, 17.832], [1.791, 8.73, 23.878], [8.786, 3.481, 23.873], [0.033, 3.51, 21.916], [0.63, 7.563, 15.912], [3.649, 3.048, 19.567], [10.438, 8.169, 19.636], [9.258, 6.948, 15.882], [7.036, 3.513, 21.922], [7.038, 0.99, 22.123], [8.789, 8.731, 23.886], [7.46, 4.909, 17.062], [2.504, 6.818, 16.366], [7.036, 4.77, 23.506], [6.99, 1.75, 19.45], [2.813, 7.01, 18.479], [5.742, 3.45, 19.128], [8.792, 0.673, 23.934], [7.259, 3.106, 16.097], [8.789, 7.38, 20.377], [8.673, 8.307, 18.097], [5.322, 3.647, 16.274], [0.425, 1.323, 17.816], [3.546, 8.763, 21.927], [0.49, 6.025, 14.369], [8.789, 7.358, 22.414], [5.801, 7.312, 13.235], [8.733, 5.806, 13.927], [7.131, 5.416, 12.255], [3.26, 9.549, 14.067], [3.818, 6.936, 15.907], [4.276, 2.3, 14.587], [8.354, 9.276, 12.859], [5.138, 8.261, 20.21], [3.172, 0.482, 15.759], [0.613, 9.502, 16.502], [7.364, 9.329, 16.058], [3.332, 9.056, 18.264], [3.273, 1.819, 18.134], [2.775, 1.041, 13.1], [3.791, 4.118, 13.609], [9.017, 10.336, 17.381], [8.364, 3.58, 14.521], [6.795, 6.484, 14.947], [0.179, 6.963, 11.904], [8.842, 2.529, 12.643]]}, "structure_after_r2SCAN": {"cell_angstrom": [10.5, 10.5, 29.0], "elements": "O O O O O Si O Si O O O O Si O Si O Si O Si O O O O Si O Si Si Si O Si O O O Si O Si Si O Si Si O O Si O O Si O Si O O O O O O O Si Si O O O O Si O O O O O O Si O O Si O Hf O O O O Hf Hf O O Hf O O Hf O O Hf O Hf O O O O O Hf O Hf O O O O O O O Hf O O O Hf Hf Hf O O Hf O Hf Hf O O O Hf Hf Hf O O O O O O Hf Hf Hf O O Hf O O O O O O Hf Dy Dy O Dy B Dy B O O O O O O O O Dy O O O Dy", "tags": "00010111010101100110000000010110111000000010110111001100010111111011110112222121121122112121222212112222122121122112121222111122211211121111121211111111111111111111", "positions_angstrom": [[1.98, 3.914, 7.823], [7.871, 2.614, 7.941], [5.545, 5.747, 6.445], [5.537, 8.278, 10.356], [4.013, 0.08, 5.865], [1.736, 1.532, 12.103], [4.063, 4.536, 10.912], [3.15, 4.284, 12.27], [9.98, 6.447, 5.063], [5.599, 2.046, 12.898], [4.756, 4.007, 8.212], [7.248, 0.923, 11.398], [0.583, 4.335, 8.552], [7.377, 9.772, 9.295], [4.277, 9.101, 10.991], [0.914, 9.46, 8.802], [7.845, 2.907, 6.326], [2.474, 5.762, 12.484], [2.148, 10.348, 9.394], [8.814, 4.104, 5.805], [8.344, 1.584, 5.49], [6.611, 7.559, 8.122], [1.002, 4.284, 5.409], [5.262, 9.753, 6.481], [1.362, 9.98, 6.289], [8.335, 0.04, 6.013], [10.143, 5.045, 5.904], [6.909, 10.037, 14.805], [5.351, 8.254, 5.857], [7.612, 4.929, 10.795], [2.123, 3.1, 11.852], [2.798, 0.661, 8.116], [9.83, 4.398, 12.225], [8.189, -0.057, 10.496], [0.219, 1.461, 12.635], [9.176, 7.733, 5.702], [5.084, 4.227, 6.643], [10.095, 8.07, 6.998], [2.203, 3.553, 6.235], [0.196, 9.522, 7.354], [6.27, 3.27, 6.075], [4.989, 9.603, 8.068], [5.676, 1.432, 11.455], [9.394, 0.018, 7.268], [9.181, 1.038, 9.858], [5.09, 3.984, 9.792], [2.123, 1.965, 5.93], [1.298, 6.574, 13.207], [8.175, 10.151, 13.704], [6.363, 5.002, 9.804], [6.756, 10.362, 6.352], [8.835, 9.25, 5.084], [3.977, 8.289, 12.311], [4.78, 0.127, 11.179], [10.26, 2.956, 8.725], [2.582, 0.539, 6.517], [6.294, 7.138, 6.575], [3.064, 9.142, 9.958], [7.734, 7.048, 5.894], [6.592, 1.067, 15.281], [8.207, 3.343, 10.5], [10.229, 5.519, 11.111], [8.838, 5.882, 10.322], [8.867, 9.433, 11.534], [1.802, 0.832, 10.609], [10.331, 5.324, 7.506], [5.458, 2.456, 10.213], [0.795, 5.067, 9.975], [8.826, 2.486, 9.225], [1.535, 7.979, 14.039], [3.7, 4.014, 5.827], [6.125, 8.818, 8.957], [2.03, 10.181, 19.828], [1.892, 7.074, 22.446], [5.39, 0.391, 23.974], [0.142, 0.704, 22.148], [5.389, 3.198, 23.912], [1.932, 2.21, 20.357], [8.893, 1.824, 22.442], [7.226, 8.101, 19.703], [8.009, 7.834, 13.078], [1.89, 0.391, 23.969], [3.924, 9.624, 20.184], [0.888, 6.888, 18.062], [5.394, 8.451, 23.92], [5.393, 7.075, 22.451], [7.146, 10.028, 19.108], [6.648, 6.568, 18.518], [3.643, 9.74, 23.546], [1.963, 7.21, 20.271], [0.144, 9.742, 23.544], [4.758, 6.372, 16.932], [3.642, 0.705, 22.154], [8.892, 5.638, 23.972], [5.387, 5.637, 23.974], [7.146, 8.483, 21.969], [2.273, -0.027, 17.461], [0.142, 5.957, 22.152], [7.548, 7.014, 16.672], [3.668, 4.785, 18.874], [1.89, 5.638, 23.967], [3.642, 5.958, 22.152], [1.888, 3.198, 23.907], [7.141, 5.959, 22.159], [9.966, 9.75, 19.508], [3.635, 3.228, 21.957], [0.139, 4.487, 23.536], [5.648, 9.351, 14.089], [0.142, 8.478, 21.966], [7.945, 1.665, 17.645], [0.358, 1.049, 19.811], [3.638, 4.488, 23.538], [5.391, 1.823, 22.445], [8.918, 1.701, 20.276], [4.173, 7.222, 14.742], [7.143, 9.741, 23.55], [5.074, 1.025, 20.252], [1.891, 1.823, 22.438], [5.681, 4.761, 17.84], [1.895, 8.449, 23.915], [8.89, 3.199, 23.91], [0.137, 3.229, 21.953], [0.698, 7.294, 15.974], [3.742, 2.784, 19.587], [10.535, 7.885, 19.667], [9.319, 6.703, 15.905], [7.14, 3.232, 21.959], [7.142, 0.709, 22.16], [8.894, 8.45, 23.924], [7.539, 4.672, 17.054], [2.588, 6.567, 16.398], [7.14, 4.488, 23.543], [7.09, 1.494, 19.463], [2.902, 6.732, 18.503], [5.836, 3.185, 19.14], [8.897, 0.392, 23.971], [7.36, 2.863, 16.108], [8.887, 7.103, 20.414], [8.745, 8.053, 18.132], [5.421, 3.394, 16.284], [0.503, 1.053, 17.861], [3.65, 8.481, 21.964], [0.564, 5.78, 14.416], [8.893, 7.077, 22.452], [5.845, 7.121, 13.24], [8.782, 5.598, 13.954], [7.153, 5.229, 12.306], [3.302, 9.344, 14.099], [3.893, 6.687, 15.912], [4.343, 2.104, 14.617], [8.373, 9.09, 12.793], [5.242, 8.008, 20.24], [3.253, 0.242, 15.8], [0.704, 9.225, 16.581], [7.472, 9.12, 16.065], [3.424, 8.786, 18.298], [3.335, 1.594, 18.145], [2.799, 0.856, 13.149], [3.826, 3.94, 13.673], [9.116, 10.092, 17.433], [8.432, 3.382, 14.525], [6.867, 6.316, 14.948], [0.201, 6.804, 11.999], [8.874, 2.373, 12.624]]}, "notes_on_the_results": {"known_limit": "Where our DFT code holds a lanthanide's 4f shell in the core, it uses pslibrary's PAW files with an added f projector. That projector was set by agreement with VASP, so a repeat in VASP isn't wholly independent. "}, "run_times": ["melt and quench of 2 cells with the learned potential PET-MAD, 64 runs (164 atoms): 3,274 to 5,510 s each on 4 vCPUs (AMD EPYC).", "r²SCAN relaxation in our DFT code, 128 runs (164 atoms): 138 to 979 s each on 16 vCPUs (AMD EPYC, Intel Xeon).", "HSE06 single point in our DFT code, 4 runs (164 atoms): 504 to 807 s each on 16 vCPUs (AMD EPYC)."]}